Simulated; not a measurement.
{"formula": "NaZn(OH)3", "space_group": "P4_2bc", "property": "spin–orbit splittings at the band edges", "method": {"name": "r²SCAN with spin–orbit coupling", "program": "dft", "known_error": "In our tests on 11 semiconductors with no atom heavier than tellurium, r²SCAN's split-off energies were typically 5% under the measured ones (in Carrier and Wei, arXiv:cond-mat/0403409), while its gaps are usually too narrow, and its spin splittings have had only one test against measurement (Sakano et al., arXiv:1205.3005)."}, "notes": ["The bands, and so the gap, were made self-consistent with spin–orbit coupling, with no atom moved.", "Coordinates of k are in the reciprocal axes of the conventional cell.", "The remaining notes are on the crystal's structure and ground state.", "The gap in r²SCAN is typically 20 to 30% too narrow, by our tests."], "structure": {"cell": {"a": 10.769, "c": 5.237}, "sites": [["Na", "8c", 0.0921, 0.1196, 0], ["Zn", "8c", 0.0556, 0.3076, 0.4681], ["O", "8c", 0.0662, 0.3305, 0.0893], ["O", "8c", 0.0991, 0.1327, 0.5275], ["O", "8c", 0.1223, 0.6858, 0.5326], ["H", "8c", 0.0172, 0.642, 0.0399], ["H", "8c", 0.1364, 0.811, 0.0243], ["H", "8c", 0.1412, 0.6785, 0.7139]], "relaxed_in": "r²SCAN", "starting_structure": "a calculated one from the Materials Project"}, "values": {"r²SCAN_gap_without_the_coupling_eV": 3.88, "r²SCAN_gap_with_the_coupling_eV": 3.87, "valence_top_at": "near k = (0, 0, 0.33)", "conduction_bottom_at": "Γ", "valence_spin_splitting_meV": 0, "conduction_spin_splitting_meV": 0, "conduction_spin_splitting_coefficient_α_eV_Å": "under 0.05"}, "ground_state": {"method": "r²SCAN", "program": "dft", "energy_above_hull_meV_per_atom": 0, "magnetic_order": "none"}, "notes_on_the_results": {"notes": ["Without the coupling, neither edge is a threefold level that lies clear of the other bands, so no split-off energy is given.", "Spins at the valence edge: the band's two branches lie within 1 meV of each other. The edge is a valley away from the k-points at which time reversal makes them meet, so it has no linear coefficient.", "Spins at the conduction edge: the band's two branches lie within 1 meV of each other. Near Γ they have no splitting that is linear in k, or one with a coefficient under 0.05 eV Å."]}, "run_times": {"this_property": ["r²SCAN+SOC single point with band energies (64 atoms, 24 k-points, with a search for the band edges over many further k-points): 3.1 min on 16 vCPUs (AMD EPYC)."]}}